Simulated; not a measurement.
{"formula": "NaYP2O7", "space_group": "P2_1", "property": "phonon spectrum", "method": {"name": "harmonic phonons by finite displacements in r²SCAN", "program": "The DFT code for the forces and phonopy 4.13 for the interpolation, with our own scripts for the force constants and sums", "known_error": "In our tests of r²SCAN on insulators without moments, the highest optical frequency at Γ, without any longitudinal shift, was typically 1.3% from the measured one (91 crystals) and the entropy at 298 K 1.2% (62), with nine in ten within about 6 and 4%, but one soft polar mode was 30% too low."}, "notes": ["The force constants are from frozen waves at 8 distinct wavevectors, on a superlattice that is at least 10 Å across.", "The LO–TO splitting is from Born charges and ε∞ found by perturbation theory with r²SCAN.", "The optical frequencies at Γ are without the shift of the longitudinal modes.", "The sums over the modes are given whether or not the crystal survives to each temperature, and leave out anharmonicity and thermal expansion.", "An instability between the calculated wavevectors could be missed, as could a weak one to a uniform strain.", "The Debye temperature is that of a Debye spectrum with the same mean frequency, and can lie far from the usual one, which rests on the sound waves.", "The dispersion's lines are in the reciprocal axes of the conventional cell, and run from Γ up to the wave that doubles the primitive cell. A point with * is interpolated, which is least sure for the lowest branches, and can make a real mode imaginary. At ζ = 0 the longitudinal modes have their shift for that direction.", "Wavevectors q are in the reciprocal axes of the conventional cell.", "The remaining notes are on the crystal's structure and ground state.", "The gap in r²SCAN is typically 20 to 30% too narrow, by our tests."], "values": {"has_imaginary_modes": false, "highest_frequency_cm-1": 1243, "optical_frequencies_at_gamma_cm-1": [56, 69, 81, 103, 112, 114, 128, 134, 140, 140, 142, 152, 159, 168, 172, 174, 177, 198, 218, 221, 223, 232, 239, 249, 265, 290, 291, 324, 333, 351, 354, 377, 400, 418, 427, 476, 484, 506, 509, 515, 530, 551, 558, 574, 578, 641, 650, 747, 765, 927, 929, 1012, 1014, 1053, 1066, 1071, 1073, 1094, 1099, 1120, 1129, 1163, 1201], "highest_longitudinal_frequency_at_gamma_cm-1": 1242, "frequencies_at_zone_boundary_cm-1": {"q = (0, 0, 1/2)": [29, 37, 57, 58, 62, 97, 114, 115, 124, 127, 130, 136, 141, 142, 145, 153, 170, 174, 180, 197, 202, 211, 219, 229, 236, 240, 258, 259, 292, 300, 331, 336, 353, 355, 377, 401, 422, 425, 481, 484, 507, 509, 526, 526, 556, 562, 575, 577, 644, 645, 758, 763, 934, 937, 1013, 1014, 1061, 1070, 1071, 1074, 1085, 1110, 1125, 1141, 1193, 1243], "q = (1/2, 0, 1/2)": [32, 55, 65, 91, 103, 106, 114, 118, 125, 126, 136, 141, 150, 151, 163, 166, 171, 172, 177, 179, 185, 193, 201, 209, 215, 218, 261, 280, 298, 303, 333, 345, 346, 368, 376, 396, 418, 427, 478, 482, 510, 517, 520, 555, 556, 565, 575, 586, 641, 650, 751, 764, 927, 1013, 1018, 1032, 1053, 1062, 1072, 1074, 1087, 1105, 1118, 1130, 1162, 1237], "q = (1/2, 0, 0)": [46, 56, 72, 74, 100, 103, 111, 113, 124, 130, 131, 138, 142, 144, 148, 150, 171, 171, 175, 183, 186, 202, 206, 215, 235, 240, 270, 279, 282, 300, 334, 342, 347, 351, 382, 390, 420, 425, 477, 486, 512, 515, 525, 549, 560, 565, 577, 581, 642, 652, 749, 764, 952, 958, 1016, 1017, 1055, 1065, 1070, 1075, 1091, 1106, 1123, 1161, 1187, 1206], "q = (1/2, 1/2, 0)": [49, 49, 71, 71, 90, 90, 101, 101, 130, 130, 137, 137, 155, 155, 163, 163, 172, 172, 193, 193, 207, 207, 227, 227, 235, 235, 263, 263, 284, 284, 329, 329, 344, 344, 386, 386, 430, 430, 482, 482, 512, 512, 532, 532, 557, 557, 585, 585, 644, 644, 754, 754, 929, 929, 1014, 1014, 1060, 1060, 1090, 1090, 1115, 1115, 1144, 1144, 1190, 1190], "q = (0, 1/2, 1/2)": [52, 52, 89, 89, 108, 108, 121, 121, 129, 129, 136, 136, 154, 154, 166, 166, 181, 181, 193, 193, 203, 203, 219, 219, 225, 225, 259, 259, 290, 290, 334, 334, 361, 361, 383, 383, 430, 430, 476, 476, 515, 515, 522, 522, 563, 563, 582, 582, 640, 640, 757, 757, 927, 927, 1013, 1013, 1059, 1059, 1085, 1085, 1112, 1112, 1131, 1131, 1213, 1213], "q = (0, 1/2, 0)": [64, 64, 82, 82, 104, 104, 120, 120, 131, 131, 138, 138, 144, 144, 160, 160, 180, 180, 188, 188, 208, 208, 220, 220, 241, 241, 263, 263, 280, 280, 331, 331, 355, 355, 382, 382, 432, 432, 477, 477, 511, 511, 524, 524, 562, 562, 583, 583, 642, 642, 756, 756, 923, 923, 1013, 1013, 1059, 1059, 1087, 1087, 1116, 1116, 1139, 1139, 1203, 1203], "q = (1/2, 1/2, 1/2)": [66, 66, 84, 84, 96, 96, 117, 117, 131, 131, 134, 134, 149, 149, 157, 157, 171, 171, 196, 196, 211, 211, 216, 216, 232, 232, 263, 263, 290, 290, 334, 334, 343, 343, 385, 385, 431, 431, 480, 480, 511, 511, 535, 535, 558, 558, 584, 584, 642, 642, 754, 754, 933, 933, 1014, 1014, 1060, 1060, 1091, 1091, 1116, 1116, 1133, 1133, 1199, 1199]}, "dispersion_cm-1": {"(ζ, 0, 0)": {"ζ = 0": [0, 0, 0, 56, 69, 81, 106, 111, 114, 128, 138, 140, 140, 144, 155, 159, 168, 172, 174, 181, 198, 220, 221, 225, 232, 249, 256, 265, 291, 320, 324, 333, 351, 354, 377, 400, 418, 428, 477, 484, 506, 513, 530, 539, 551, 571, 574, 584, 641, 650, 752, 765, 927, 970, 1012, 1015, 1064, 1066, 1071, 1073, 1094, 1105, 1120, 1163, 1182, 1212], "ζ = 1/4*": [18, 45, 56, 66, 85, 98, 104, 117, 122, 125, 130, 132, 142, 146, 149, 156, 166, 173, 178, 181, 192, 212, 215, 222, 229, 245, 260, 274, 297, 304, 326, 340, 349, 351, 381, 394, 419, 427, 478, 486, 509, 514, 524, 546, 556, 568, 574, 583, 642, 651, 750, 765, 935, 968, 1013, 1016, 1059, 1066, 1070, 1075, 1092, 1106, 1121, 1162, 1185, 1210], "ζ = 1/2": [46, 56, 72, 74, 100, 103, 111, 113, 124, 130, 131, 138, 142, 144, 148, 150, 171, 171, 175, 183, 186, 202, 206, 215, 235, 240, 270, 279, 282, 300, 334, 342, 347, 351, 382, 390, 420, 425, 477, 486, 512, 515, 525, 549, 560, 565, 577, 581, 642, 652, 749, 764, 952, 958, 1016, 1017, 1055, 1065, 1070, 1075, 1091, 1106, 1123, 1161, 1187, 1206]}, "(0, ζ, 0)": {"ζ = 0": [0, 0, 0, 56, 69, 82, 103, 112, 117, 131, 133, 140, 142, 143, 152, 159, 169, 172, 174, 177, 198, 218, 223, 232, 239, 249, 265, 290, 291, 296, 323, 334, 351, 354, 380, 400, 427, 429, 476, 485, 506, 509, 515, 530, 558, 560, 576, 578, 641, 650, 747, 765, 927, 929, 1012, 1014, 1053, 1066, 1073, 1090, 1099, 1110, 1129, 1159, 1201, 1205], "ζ = 1/4*": [37, 47, 62, 84, 92, 95, 107, 116, 124, 131, 137, 137, 145, 149, 150, 166, 170, 173, 178, 191, 197, 209, 213, 232, 242, 253, 261, 274, 281, 292, 325, 337, 352, 354, 379, 393, 430, 430, 475, 482, 509, 510, 519, 527, 558, 563, 579, 581, 641, 647, 750, 763, 925, 926, 1012, 1014, 1053, 1066, 1080, 1088, 1110, 1112, 1131, 1152, 1199, 1206], "ζ = 1/2": [64, 64, 82, 82, 104, 104, 120, 120, 131, 131, 138, 138, 144, 144, 160, 160, 180, 180, 188, 188, 208, 208, 220, 220, 241, 241, 263, 263, 280, 280, 331, 331, 355, 355, 382, 382, 432, 432, 477, 477, 511, 511, 524, 524, 562, 562, 583, 583, 642, 642, 756, 756, 923, 923, 1013, 1013, 1059, 1059, 1087, 1087, 1116, 1116, 1139, 1139, 1203, 1203]}, "(0, 0, ζ)": {"ζ = 0": [0, 0, 0, 56, 69, 81, 103, 111, 114, 128, 134, 140, 140, 142, 154, 159, 168, 172, 174, 179, 198, 219, 221, 227, 232, 247, 265, 275, 291, 317, 327, 333, 352, 354, 377, 403, 418, 428, 481, 484, 506, 510, 526, 530, 551, 558, 574, 578, 641, 650, 755, 765, 927, 940, 1012, 1014, 1061, 1066, 1071, 1073, 1094, 1110, 1120, 1163, 1180, 1242], "ζ = 1/4*": [20, 24, 42, 58, 67, 93, 105, 112, 117, 122, 134, 136, 142, 145, 148, 165, 168, 174, 176, 184, 202, 214, 220, 222, 231, 253, 262, 268, 288, 309, 328, 336, 351, 357, 377, 402, 420, 427, 481, 484, 506, 510, 526, 528, 554, 560, 574, 578, 642, 648, 756, 764, 930, 939, 1012, 1014, 1061, 1067, 1071, 1073, 1090, 1110, 1122, 1150, 1189, 1242], "ζ = 1/2": [29, 37, 57, 58, 62, 97, 114, 115, 124, 127, 130, 136, 141, 142, 145, 153, 170, 174, 180, 197, 202, 211, 219, 229, 236, 240, 258, 259, 292, 300, 331, 336, 353, 355, 377, 401, 422, 425, 481, 484, 507, 509, 526, 526, 556, 562, 575, 577, 644, 645, 758, 763, 934, 937, 1013, 1014, 1061, 1070, 1071, 1074, 1085, 1110, 1125, 1141, 1193, 1243]}}, "density_of_states": {"bin_width_cm-1": 100, "percent_of_modes": [8, 23, 14, 10, 6, 12, 3, 3, 0, 3, 10, 7, 2]}, "mean_frequency_cm-1": 472, "mean_frequency_by_element_cm-1": {"Na": 162, "Y": 187, "P": 647, "O": 507}, "debye_temperature_of_the_mean_frequency_K": 906, "widest_gap_cm-1": 158, "branch_groups": [{"branches": 34, "range_cm-1": [0, 368], "kinetic_energy_percent": {"O": 55, "Na": 18, "Y": 17, "P": 11}}, {"branches": 2, "range_cm-1": [376, 403], "kinetic_energy_percent": {"O": 87}}, {"branches": 2, "range_cm-1": [418, 432], "kinetic_energy_percent": {"O": 95}}, {"branches": 2, "range_cm-1": [475, 486], "kinetic_energy_percent": {"O": 90}}, {"branches": 8, "range_cm-1": [506, 590], "kinetic_energy_percent": {"O": 70, "P": 28}}, {"branches": 2, "range_cm-1": [640, 652], "kinetic_energy_percent": {"O": 73, "P": 26}}, {"branches": 2, "range_cm-1": [747, 765], "kinetic_energy_percent": {"O": 55, "P": 45}}, {"branches": 4, "range_cm-1": [923, 1032], "kinetic_energy_percent": {"O": 87, "P": 13}}, {"branches": 10, "range_cm-1": [1053, 1243], "kinetic_energy_percent": {"O": 62, "P": 38}}], "zero_point_energy_meV_per_atom": 87.8, "vibrational_free_energy_meV_per_atom": {"50 K": 88, "100 K": 86, "200 K": 76, "298 K": 61, "600 K": -20, "1000 K": -179}, "vibrational_entropy_J_per_K_mol_atoms": {"50 K": 1.6, "100 K": 5.3, "200 K": 12.6, "298 K": 18.6, "600 K": 32.1, "1000 K": 43.7}, "isochoric_heat_capacity_J_per_K_mol_atoms": {"50 K": 3.2, "100 K": 7.8, "200 K": 13.3, "298 K": 16.7, "600 K": 21.6, "1000 K": 23.6}, "isochoric_specific_heat_at_298_K_J_per_g_K": 0.642, "mean_on_site_force_constant_N_per_m": {"Na": 40, "Y": 246, "P": 1037, "O": 358}, "rms_displacement_along_one_axis_at_298_K_Å": {"Na": 0.136, "Y": 0.091, "P": 0.089, "O": 0.122}, "rms_displacement_along_one_axis_at_0_K_Å": {"Na": 0.071, "Y": 0.039, "P": 0.043, "O": 0.063}, "rms_displacement_by_axis_at_298_K_Å": {"Na": {"a": 0.139, "b": 0.129, "c": 0.142}, "Y": {"a": 0.081, "b": 0.097, "c": 0.09}, "P": {"a": 0.08, "b": 0.09, "c": 0.094}, "O": {"a": 0.109, "b": 0.128, "c": 0.124}}}, "structure": {"cell": {"a": 7.081, "b": 5.326, "c": 8.679, "beta": 110.75}, "sites": [["Na", "2a", 0.1647, 0, 0.0526], ["Y", "2a", 0.2069, 0.5043, 0.7518], ["P", "2a", 0.1262, 0.5266, 0.3141], ["P", "2a", 0.4498, 0.478, 0.1887], ["O", "2a", 0.0233, 0.7451, 0.2018], ["O", "2a", 0.035, 0.2798, 0.2326], ["O", "2a", 0.1264, 0.5599, 0.4865], ["O", "2a", 0.2872, 0.5614, 0.0288], ["O", "2a", 0.3581, 0.1304, 0.7675], ["O", "2a", 0.3599, 0.5322, 0.3321], ["O", "2a", 0.4888, 0.1965, 0.1903]], "relaxed_in": "r²SCAN", "starting_structure": "a measured one from the Crystallography Open Database"}, "ground_state": {"method": "r²SCAN", "program": "dft", "energy_above_hull_meV_per_atom": 21, "magnetic_order": "none"}, "notes_on_the_results": {"notes": ["The zone's boundary is listed only where a wave doubles the cell. The softest mode there has 38% of its kinetic energy on O, 35% on Y and 18% on P, and moves the atoms mostly along b. O moves furthest."]}, "run_times": {"this_property": ["r²SCAN single point (22 atoms, 64 k-points): 29 s on 4 vCPUs (AMD EPYC).", "r²SCAN single point, 302 runs: from 8 s (22 atoms, 64 k-points) to 28 s (44 atoms, 32 k-points) on 16 vCPUs (AMD EPYC), summing to 99 min.", "r²SCAN DFPT permittivity and Born charges with their ground state (22 atoms, 36 k-points, further k-points of its own for the field's response): 62 s on 4 vCPUs (Intel Xeon Platinum 8488C).", "phonopy, phonon spectrum and thermal properties from given force constants (22 atoms): 8 s on 4 vCPUs (AMD EPYC).", "phonopy, phonon density of states from given force constants (22 atoms): 4 s on 4 vCPUs (AMD EPYC).", "phonopy, phonon dispersion from given force constants (22 atoms): 2 s on 4 vCPUs (AMD EPYC).", "Together these used 27 vCPU-hours."]}}